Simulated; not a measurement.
{"formula": "C12H8FeN2", "space_group": "P2_1/m", "property": "orbital make-up of the electronic states", "method": {"name": "r²SCAN+rVV10, with Löwdin's projections of the states", "program": "our DFT code", "known_error": "In our tests on 61 crystals, our DFT code and VASP agreed within 0.05 eV on a centre and 1 point on a share nine times in ten, but another choice of orbitals often changes a share by 10 to 60% of itself, and typically moves a centre by 0.1 eV, or by 0.3 for an early metal's d and 0.7 for a metal's p."}, "notes": ["Our DFT code projects the states on free atoms' orbitals, made orthogonal by Löwdin's method, and our own script averages over energy, so counts and shares are approximate.", "A shell's centre is the mean energy of the middle 80% of its filled states, over all its element's atoms, and its marks are the means around their 10% and 90% points. Its count includes its share of the bonds, so a formally empty shell has one too.", "What a shell has below the lowest energy that is counted, as in the 2s bands of N, O and F, is left out, so its count can be short.", "Energies are from the valence-band top, and states are counted down to −12 eV. A shell may have gaps between its marks, so its centre is a mean and needn't be a level. Weight in a distant band can pull a mark far out, and the centre too.", "The shares of the highest filled and the lowest empty state are means over any states that are degenerate with them. Those within 0.3 eV can differ, since a flatter band nearby can outweigh that state.", "The rest of the states lies in shells that aren't named, such as most elements' outer s, or in no orbital, as between the atoms. Most metals' empty p shells aren't projected on, so their neighbours' counts and shares take in part of that weight.", "The remaining notes are on the crystal's structure and ground state.", "In a crystal of molecules, the gap in r²SCAN+rVV10 was typically 35 to 45% narrower than by G₀W₀ in our tests."], "structure": {"cell": {"a": 6.424, "b": 11.262, "c": 6.733, "beta": 111.77}, "sites": [["N", "4f", 0.0551, 0.0511, 0.2562], ["H", "2e", 0.8653, 0.25, 0.96], ["H", "2e", 0.9394, 0.25, 0.4467], ["H", "4f", 0.1758, 0.1294, 0.7901], ["H", "4f", 0.3175, 0.5566, 0.611], ["H", "4f", 0.3947, 0.557, 0.1013], ["Fe", "2e", 0.5165, 0.25, 0.1125], ["C", "2e", 0.6852, 0.25, 0.9097], ["C", "2e", 0.7618, 0.25, 0.412], ["C", "4f", 0.2093, 0.112, 0.2863], ["C", "4f", 0.3195, 0.1866, 0.8189], ["C", "4f", 0.3743, 0.6472, 0.6209], ["C", "4f", 0.3984, 0.1853, 0.3278], ["C", "4f", 0.454, 0.6476, 0.1243]], "relaxed_in": "r²SCAN+rVV10", "starting_structure": "a measured one from the Crystallography Open Database"}, "values": {"filled_shells": {"N 2p": {"electrons_per_atom": 3.5, "centre_eV": -3.9, "lower_mark_eV": -5.1, "upper_mark_eV": -2.3}, "H 1s": {"electrons_per_atom": 0.7, "centre_eV": -6.75, "lower_mark_eV": -9.7, "upper_mark_eV": -4.4}, "Fe 3d": {"electrons_per_atom": 6.7, "centre_eV": -0.61, "lower_mark_eV": -3.7, "upper_mark_eV": 0.0}, "C 2p": {"electrons_per_atom": 2.8, "centre_eV": -5.25, "lower_mark_eV": -9.7, "upper_mark_eV": -1.8}}, "shares_within_0.3_eV_of_the_valence_band_top_percent": {"Fe 3d": 80, "C 2p": 17, "N 2p": 2, "the rest": 1}, "shares_within_0.3_eV_of_the_conduction_band_bottom_percent": {"C 2p": 41, "Fe 3d": 40, "N 2p": 16, "H 1s": 1, "the rest": 3}, "shares_of_the_highest_filled_state_percent": {"Fe 3d": 84, "C 2p": 14, "N 2p": 1, "the rest": 1}, "shares_of_the_lowest_empty_state_percent": {"C 2p": 39, "Fe 3d": 39, "N 2p": 18, "H 1s": 1, "the rest": 4}}, "ground_state": {"method": "r²SCAN+rVV10", "program": "our DFT code", "energy_above_hull_meV_per_atom": 291, "magnetic_order": "none"}, "run_times": {"this_property": ["Our DFT code, r²SCAN+rVV10 single point with density of states (46 atoms, 60 k-points, 450-point k-mesh for the density of states): 82 s on 16 vCPUs (Intel Xeon)."]}}